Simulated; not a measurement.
{"formula": "Ra2MnCl6", "space_group": "P2_1/c", "property": "refractive index and optical absorption", "method": {"name": "r²SCAN+U+rVV10 by independent particles, moved to HSE06's gap, without excitons, local fields, phonons or spin–orbit coupling", "program": "dft", "known_error": "We have no test on magnets, and in our tests on 54 other crystals with direct gaps over 1.2 eV, it missed the refractive index measured below the gap by 3% on average."}, "notes": ["In a magnet one shift for all transitions is crude, and those within an ion's own shell, which colour many such crystals, are missing.", "The onsets share the error of HSE06's gap. We have no test on such salts of divalent manganese, and in our tests on ten ionic halides without moments, to which it gave 4 to 6 eV, HSE06 was 1.1 to 2.6 eV narrower than the measured band gap.", "Coordinates of k are in the reciprocal axes of the conventional cell.", "The remaining notes are on the crystal's structure and ground state.", "Nearly all the compounds of Ra from which the hull is built are copies of like elements' compounds, so a missing competing phase is likelier than usual.", "In our tests on five chlorides and bromides, the gap in r²SCAN with a U was up to 1.5 eV too narrow.", "r²SCAN+U+rVV10 can choose the wrong magnetic order, or give one to a crystal that really has none."], "caution": "Some of these results are doubtful; see the notes after them.", "values": {"refractive_index_at_long_wavelengths": 1.76, "electronic_permittivity": 3.11, "refractive_index_at_589_nm": 1.79, "refractive_index_at_589_nm_by_polarisation": {"at 19° from a": 1.77, "along b": 1.79, "at 52° from c": 1.79}, "birefringence_at_long_wavelengths": 0.019, "birefringence_at_589_nm": 0.02, "abbe_number": 46, "onset_of_direct_absorption_at_1_per_μm_eV": 6.09, "onset_above_band_gap_eV": 0.8, "onset_of_direct_absorption_at_10_per_μm_eV": 6.7, "direct_absorption_at_589_nm_per_μm": 0, "efficiency_of_an_ideal_solar_cell_0.5_μm_thick_by_direct_absorption_percent": 0.0}, "structure": {"cell": {"a": 6.652, "b": 8.03, "c": 11.674, "beta": 122.73}, "sites": [["Ra", "4e", 0.2846, 0.097, 0.7405], ["Mn", "2a", 0, 0, 0], ["Cl", "4e", 0.175, 0.0166, 0.2513], ["Cl", "4e", 0.2091, 0.7141, 0.0433], ["Cl", "4e", 0.3567, 0.1655, 0.0387]], "relaxed_in": "r²SCAN+U+rVV10 (U = 1.7 eV on Mn)", "starting_structure": "a guess, made by putting other elements into another crystal's structure, with its cell estimated from like compounds, by learned potentials and a fit to DFT's volumes"}, "ground_state": {"method": "r²SCAN+U+rVV10", "program": "dft", "energy_above_hull_meV_per_atom": 2, "magnetic_order": "antiferromagnetic"}, "notes_on_the_results": {"notes": ["Every transition is moved up by 0.83 eV, which makes the least direct gap 5.30 eV, as in HSE06. That is also its band gap, to within 0.02 eV.", "The transition across r²SCAN+U+rVV10's least direct gap, at the zone-boundary point k = (0.5, 0, 0), is forbidden or nearly so: its Kane energy 2|p|²/m is under 0.01 eV. The first transition at that point whose mean Kane energy is 1 eV or more lies 1.59 eV higher.", "Direct absorption that is under 1 per μm, but can still matter in a thick piece, begins at the least direct gap of 5.30 eV.", "Some polarisation reaches 1 per μm at 5.62 eV, but from 5.79 to 6.07 eV none does, and only at 6.48 eV do they all. The first polarisation lies perpendicular to the ab plane and the last at 6° from c, 36° apart. In between, the strongest absorption falls back to 0.07 per μm, at 6.02 eV.", "Up to 12 eV, the mean ε₂, smoothed by 0.1 eV, has a peak of 5.3 at 9.0 eV.", "A weaker band lies below the main absorption, and the onset at 1 per μm may be either's."]}, "run_times": {"this_property": ["HSE06 single point with band energies (18 atoms, 8 k-points, bands at 5 k-points, spin-polarised): 40 s on 32 vCPUs (Intel Xeon).", "r²SCAN+U+rVV10 single point with independent-particle optics, 2 runs (18 atoms, 72 k-points, spin-polarised): 2.6 min (1 k-point for the optics, 75 empty bands) and 64 min (123 empty bands, k·p interpolation between the k-points) on 16 vCPUs (Intel Xeon).", "Together these used 18 vCPU-hours."]}}